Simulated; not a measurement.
{"formula": "CuInSeS", "space_group": "Cc", "property": "point defect", "of": {"defect": "Cu on In's site"}, "method": {"name": "HSE06 supercell at one k-point, with the atoms held where r²SCAN left them after a search in PBEsol, and corrected for its size", "program": "VASP 6.6.1, with our DFT code for the band gap and the permittivities, and pydefect 0.10.1 for the correction"}, "notes": ["Charges from +2 to −4 were calculated, in a supercell of 48 atoms whose images lie 10.6 Å apart. There, at one mean-value k-point, away from Γ, VASP relaxed 23 defect structures with PBEsol, and then, with r²SCAN, the best at each charge that the defect held. A relaxation stops, often at its first step in the second functional, once it is predicted to gain under 4 meV more in the first or 8 meV in the second, and that gain is counted. One that runs out of steps may have up to 50 meV left. The size correction (after Kumagai and Oba) uses a static permittivity of 11.5 to 12.0 by axis, from our DFT code's perturbation theory with r²SCAN. That functional gives this crystal a direct gap of only 0.25 eV, so the permittivity is a rough one, from a coarse k-mesh that avoids the points of high symmetry.", "VASP then ran HSE06 on four of the defect's structures and on the perfect cell, with the atoms held. Those are the states that were stable in r²SCAN or might become so, with any other spin that lay lowest in PBEsol but that neither of the two could hold, and the hybrid hasn't tested any other charge. The valence-band top is the perfect cell's highest level, moved by r²SCAN's step from its k-point to the true top, and the gap of 1.0 eV is HSE06's by our DFT code.", "Where Cu has a partly filled d or f shell, its levels are less sure, since its structures and spins come from semilocal functionals, and a hybrid too can misplace such a shell.", "Only the nearest neighbours are listed, so longer bonds may be left out.", "The remaining notes are on the crystal's structure and ground state.", "r²SCAN puts Cu's and Ag's filled d levels too high, so such a compound's gap is typically 0.6 to 1.1 eV too narrow, and can close."], "caution": "Some of these results are doubtful; see the notes after them.", "structure": {"cell": {"a": 8.006, "b": 8.007, "c": 6.958, "beta": 125.06}, "sites": [["Cu", "4a", 0, 0.1088, 0], ["In", "4a", 0.0193, 0.3709, 0.4992], ["Se", "4a", 0.3713, 0.1419, 0.2489], ["S", "4a", 0.401, 0.3873, 0.7497]], "relaxed_in": "r²SCAN", "starting_structure": "a calculated one from the Open Quantum Materials Database"}, "values": {"host_band_gap_eV": 1.0, "stable_charges": [0, -1, -2], "transition_levels": [{"charges": "0/-1", "above_valence_band_eV": null, "below_conduction_band_eV": null}, {"charges": "-1/-2", "above_valence_band_eV": null, "below_conduction_band_eV": null}]}, "ground_state": {"method": "r²SCAN", "program": "our DFT code", "energy_above_hull_meV_per_atom": 2, "magnetic_order": "none"}, "notes_on_the_results": {"notes": ["A carrier is widely spread in the hybrid. In so small a cell its exchange with itself and the size correction then make its level too deep, so that isn't settled. In our tests such acceptors came out 0.15 to 0.35 eV deeper than measured.", "As the Fermi level rises through the gap, the defect's charge goes from 0 to −1, then −2. (0/−1) isn't settled, and came out 0.15 eV above the valence-band top and 0.86 eV below the conduction-band bottom. (−1/−2) isn't settled, and came out 0.70 eV above the valence-band top and 0.30 eV below the conduction-band bottom. No positive state was found to be stable in the gap.", "Counting from the valence-band top, the study from r²SCAN's energies, in the same gap, has (0/−1) at 0.05 eV; (−1/−2) at 0.46 eV.", "At a charge of −2, it has 2 S at 2.29 Å and 2 Se at 2.48 Å, where In had 2 S at 2.51 Å and 2 Se at 2.60 Å. At a charge of −1, with one unpaired electron and 35% of the atoms' spin on one Cu and one Se, it has 2 S at 2.30 Å and 2 Se at 2.47 Å, where In had 2 S at 2.51 Å and 2 Se at 2.60 Å. At a charge of 0, it has 2 S at 2.30 Å and 2 Se at 2.47 Å, where In had 2 S at 2.51 Å and 2 Se at 2.60 Å.", "In HSE06 some of the charge is in a band at a charge of +1, so that state is left out.", "At a charge of 0 a carrier has a wide orbital, which in so small a cell gains up to 0.12 eV too much by exchange with itself, so it may be bound that much less.", "In r²SCAN another spin lay about as low at a charge of 0. The hybrid may not have been run with that spin, so such a charge may be more stable than it seems here."], "on_the_method": {"known_error": "This sort of defect wasn't checked systematically, but donors' levels deeper than 0.1 eV were 0.3 eV from measured ones on average, and anion vacancies' 0.5 eV."}}, "run_times": {"this_property": ["Our DFT code, r²SCAN single point (8 atoms, 60 k-points): 11 s on 4 vCPUs (AMD EPYC).", "Our DFT code, HSE06 single point with band energies (8 atoms, 75 k-points, bands at 1 k-point): 77 s on 16 vCPUs (AMD EPYC).", "Our DFT code, r²SCAN single point with band energies (8 atoms, 5×5×5 k-mesh, bands at 4 k-points): 16 s on 4 vCPUs (AMD EPYC).", "Our DFT code, r²SCAN DFPT permittivity and Born charges with their ground state (8 atoms, 48 k-points): 2.9 min on 16 vCPUs (AMD EPYC).", "Our DFT code, r²SCAN DFPT Γ-point phonons with their ground state (8 atoms, 48 k-points): 13 min on 16 vCPUs (AMD EPYC).", "pydefect, finite-size charge corrections, 26 runs: 2 to 3 s each on 4 vCPUs, summing to 55 s.", "Its runs, timed or not, include those on the perfect crystal, and the semilocal search for the defect's structures."]}}